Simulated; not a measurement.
{"formula": "LuWO4", "space_group": "I4_1/a", "property": "magnetic ground state among collinear orders", "method": {"name": "r²SCAN+U (U = 3 eV on W)", "program": "dft", "known_error": "On oxides and halides with a U in our tests, it told rightly whether a magnet has a net moment or is an antiferromagnet in 158 of 184, missed measured ordered moments by 0.3 μB on average, and gave an order to 10 of 11 that really have none. Its competing phases and elements may have used one too. Put on one zero, their energies agreed within 0.13 meV per atom in nine of ten, but about one magnetic run in fifty ended in another state."}, "notes": ["The moments are spins alone, and a site's is that within a sphere whose radius is about 0.4 of its atom's shortest bond. That holds only a third to three quarters of a 4d or 5d ion's spin.", "The values with spin–orbit coupling rest on a further run, with no atom moved and the spins started along c. All the others leave it out.", "The gap in r²SCAN+U may be too narrow, but a U on Mo or W can also open a gap in a crystal that is really a metal.", "The magnetic orders were compared without spin–orbit coupling, which is strong on W, and can change which is lowest.", "A U can give moments to a compound with one d electron that really has none, as it does the metal SrVO₃, and VO₂, whose ions really pair."], "caution": "Some of these results are doubtful; see the notes after them.", "values": {"magnetic_order": "antiferromagnetic", "kind_of_order_is_decided_in_this_method": true, "net_moment_μB_per_formula_unit": 0.0, "site_moments_μB": {"W": [0.39, -0.39]}, "with_spin_orbit": {"sizes_of_spin_moments_μB": {"W": 0.37}}, "without_it_on_the_same_k_points": {"sizes_of_spin_moments_μB": {"W": 0.39}}, "list_of_orders": [{"order": "the ground state's order (spins opposed in 1/4 of the W–W pairs at 3.74 Å and half at 5.15 Å)", "energy_meV_per_magnetic_atom": -1.8}, {"order": "spins opposed in 3/4 of the W–W pairs at 3.74 Å and half at 5.15 Å", "energy_meV_per_magnetic_atom": -1.0}, {"order": "spins opposed in half of the W–W pairs at 3.74 Å and all at 5.15 Å", "energy_meV_per_magnetic_atom": -0.1}, {"order": "parallel spins", "energy_meV_per_magnetic_atom": 0}, {"order": "spins opposed in all of the W–W pairs at 3.74 Å and none at 5.15 Å", "energy_meV_per_magnetic_atom": 0.2}]}, "structure": {"origin_choice": 2, "cell": {"a": 5.154, "c": 10.831}, "sites": [["Lu", "4a", 0, 0.25, 0.125], ["W", "4b", 0, 0.25, 0.625], ["O", "16f", 0.1808, 0.0095, 0.2913]], "relaxed_in": "r²SCAN+U (U = 3 eV on W)", "starting_structure": "a calculated one from the Alexandria database"}, "ground_state": {"method": "r²SCAN+U", "program": "dft", "energy_above_hull_meV_per_atom": 38}, "notes_on_the_results": {"notes": ["By their coarse meshes of k-points, the list's energies can be several meV off.", "Another structure of this formula, one from the Materials Project in space group P2/c, lies 29 meV per atom below the crystal.", "Spins are opposed in 1/4 of the W–W pairs at 3.74 Å and in half at 5.15 Å. The spins form (101) layers 1.2 to 3.5 Å apart, two up and two down.", "This is the lowest state found from seven collinear starts. The list's distances and energies, per W, are from rougher runs with fewer k-points, on the structure relaxed from parallel spins. With the full k-points, and relaxed only where that promised a gain, this state lies 1.8 meV per W below parallel spins. Relaxing this order promised next to no gain, so its structure is the one to which the parallel start relaxed. The list leaves out further states, from +0.2 up.", "The electrons with a U may settle in several states, and this is the lowest that a search found in this cell."]}}